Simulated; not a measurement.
{"formula": "Ba5Nb4O15", "space_group": "P-3m1", "property": "relaxed structure and ground state", "method": {"name": "B3LYP", "program": "dft", "in_general": "The crystal is relaxed with density functional theory in a plane-wave PAW code, using B3LYP, a hybrid functional that was fitted to molecules, with a fifth of exact exchange, with spin. DFT starts from a learned potential's guess (PET-MAD or PET-OMat) where that lies near the starting structure, and from the starting structure too where the guess goes far. A few collinear magnetic orders are tried wherever a moment survives, and the relaxation keeps the starting symmetry unless such an order lowers it. All this is at 0 K, for perfectly ordered crystals, without zero-point energy, spin–orbit coupling, a Hubbard U or long-range dispersion forces. Here r²SCAN relaxes each crystal first and searches its magnetic orders. B3LYP then relaxes it again on a coarser k-mesh, and its energy is corrected to the usual mesh by the change that r²SCAN shows between the two. In HSE06, where we tested it, that leaves an error of about 2 meV per atom in an insulator, and up to 20 in a metal. Where both functionals give a crystal no moments and a gap of over 0.15 eV, and r²SCAN shows that the coarser mesh displaces its structure, that is corrected in the same way."}, "values": {"volume_Å3_per_atom": 14.81, "density_g_per_cm3": 6.06, "formation_energy_eV_per_atom": -3.192, "band_gap_eV": 4.52, "least_direct_gap_eV": 4.52, "magnetic_order": "none"}, "structure": {"cell": {"a": 5.858, "c": 11.964}, "sites": [["Ba", "1a", 0, 0, 0], ["Ba", "2d", "1/3", "2/3", 0.2077], ["Ba", "2d", "1/3", "2/3", 0.5687], ["Nb", "2c", 0, 0, 0.3149], ["Nb", "2d", "1/3", "2/3", 0.8955], ["O", "3e", 0.5, 0, 0], ["O", "6i", 0.1618, 0.8382, 0.3848], ["O", "6i", 0.1707, 0.8293, 0.8098]], "relaxed_in": "B3LYP", "starting_structure": "a measured one from the Crystallography Open Database", "before_relaxation": {"space_group": "P-3m1", "cell": {"a": 5.795, "c": 11.788}, "sites": [["Ba", "1a", 0, 0, 0], ["Ba", "2d", "1/3", "2/3", 0.2086], ["Ba", "2d", "1/3", "2/3", 0.5728], ["Nb", "2c", 0, 0, 0.3187], ["Nb", "2d", "1/3", "2/3", 0.8959], ["O", "3e", 0.5, 0, 0], ["O", "6i", 0.163, 0.837, 0.3858], ["O", "6i", 0.1707, 0.8293, 0.8065]]}}, "measured": ["Measured at 298 K: a = 5.795 Å and c = 11.788 Å (Hojamberdiev et al., Dalton Transactions, 2016; COD 7039788). The relaxed volume is 3.7% larger. In the measured cell, the relaxed fractional coordinates put every atom within 0.05 Å of its measured place."], "notes_on_the_results": {"notes": ["Relaxed Ba₅Nb₄O₁₅: space group P-3m1, 24 atoms in the primitive cell, 14.81 Å³ per atom, 6.06 g/cm³", "Neighbours: Ba1 and Ba2 have 12 O at 2.74 to 3.01 Å [BaO₁₂ cuboctahedron]. Ba3 has 12 O (3 at 2.81, 6 at 2.98 and 3 at 3.32 Å) [BaO₁₂ anticuboctahedron]. Nb1 has 6 O (3 at 1.84 and 3 at 2.29 Å) [NbO₆ octahedron, uneven bonds, angles 82 to 101°]. Nb2 has 6 O (3 at 1.94 and 3 at 2.10 Å) [NbO₆ octahedron, angles 88 to 95°]. O1 has 2 Nb at 2.10 Å (180° apart) and 4 Ba (2 at 2.93 and 2 at 3.01 Å). O2 has 1 Nb at 1.84 Å and 4 Ba (1 at 2.74, 1 at 2.81 and 2 at 2.98 Å). O3 has 2 Nb at 1.94 and 2.29 Å (171° apart) and 4 Ba (1 at 2.86, 2 at 2.94 and 1 at 3.32 Å). The shortest Ba–Nb distance is 3.60 Å and Ba–Ba 3.76 Å.", "Formation energy: −3.192 eV per atom, from bcc Ba (space group Im-3m), bcc Nb (space group Im-3m) and O₂ molecules.", "Magnetism: no moments.", "r²SCAN had relaxed the crystal to 14.41 Å³ per atom.", "Band gap (B3LYP): 4.52 eV, direct, at Γ. The valence bands are as high at A, to within 0.01 eV. On this structure r²SCAN's gap is 3.21 eV, and direct."]}, "run_times": {"this_calculation": ["r²SCAN single point, 2 runs (24 atoms): 5 s (9 k-points) and 34 s (36 k-points, spin-polarised) on 4 vCPUs.", "r²SCAN single point, 2 runs (24 atoms, 196 k-points): 6 to 16 s each on 16 vCPUs.", "r²SCAN relaxation (24 atoms, 36 k-points, 5 steps): 11 s on 16 vCPUs (AMD EPYC).", "B3LYP relaxation (24 atoms, 9 k-points, 9 steps): 5.4 min on 16 vCPUs (Intel Xeon).", "r²SCAN single point with band energies (24 atoms, 36 k-points, bands at 46 k-points): 7 s on 16 vCPUs (AMD EPYC).", "r²SCAN single point with band energies (24 atoms, 36 k-points, bands at 9 k-points): 11 s on 4 vCPUs (AMD EPYC).", "B3LYP single point with band energies (24 atoms, 36 k-points, bands at 1 k-point): 56 s on 16 vCPUs (AMD EPYC).", "Together these used 1.9 vCPU-hours."]}}